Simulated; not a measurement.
{"series": "surface segregation, as the face changes (dopant: As; its sublattice: anion sites; crystal: InN; cover: none)", "what_changes": "the face", "about": "These values are gathered from the members' own records, and the series may have further members that aren't given here. A pair of members is compared in the methods that have both. The methods disagree on it if two put it in opposite orders, each by more than any stated margin, and it's otherwise too close to tell if one is within that margin. Signs are counted likewise. A percentage is null where the mean size is within the margin. Agreement between methods doesn't show that they're right.", "quantities": [{"quantity": "the segregation energy from a deep layer to the lowest site in the outermost layer of the atoms that it replaces, with any cover left in place, in eV", "methods_and_checks": ["Plane-wave PAW DFT on slabs in the DFT code, with no zero-point terms. The structures were relaxed with r²SCAN+rVV10, and any other method is a single point on those. This sort of step missed our check against measurements. Against 6 measured segregation enthalpies on Si(001) and Ge(001), r²SCAN+rVV10 was off by 0.29 eV on average (53% of their mean size), and too low in 4. On the same structures the error was 0.30 eV (53%) in HSE06-D3(BJ), 0.26 eV (47%) in rev-vdW-DF2, 0.28 eV (51%) in RPBE. Of 9 differences over 0.3 eV between those cases, r²SCAN+rVV10 had the right sign in 8, and was off by 0.39 eV (72%) on average. The references are all one laboratory's, from growth that may not have reached equilibrium, and no compound was checked. RPBE has no dispersion term, so can put a state that dispersion binds, as it does a large adsorbed molecule, far too high. The methods' agreement is therefore also counted without it. "], "members": [{"member": "(0001)-2×2 with metal adatoms", "r²SCAN+rVV10": -1.01, "HSE06-D3(BJ)": -0.94, "rev-vdW-DF2": -0.99, "RPBE": -0.97}, {"member": "(10-10)", "r²SCAN+rVV10": -2.16, "HSE06-D3(BJ)": -2.05, "rev-vdW-DF2": -2.16, "RPBE": -2.23}], "agreement": {"margin": 0.03, "all methods but RPBE": {"on_each_member's_sign": {"agree": 2, "disagree": 0}, "on_each_pair's_order": {"agree": 1, "disagree": 0}}, "all methods": {"on_each_member's_sign": {"agree": 2, "disagree": 0}, "on_each_pair's_order": {"agree": 1, "disagree": 0}}, "HSE06-D3(BJ) against r²SCAN+rVV10": {"on_each_member's_sign": {"agree": 2, "disagree": 0}, "on_each_pair's_order": {"agree": 1, "disagree": 0}, "mean_difference": 0.09, "mean_absolute_difference_as_percent_of_the_mean_size": 5.7, "mean_absolute_difference_in_changes_between_members_as_percent_of_their_mean_size": 3.5}, "rev-vdW-DF2 against r²SCAN+rVV10": {"on_each_member's_sign": {"agree": 2, "disagree": 0}, "on_each_pair's_order": {"agree": 1, "disagree": 0}, "mean_difference": 0.01, "mean_absolute_difference_as_percent_of_the_mean_size": 0.6, "mean_absolute_difference_in_changes_between_members_as_percent_of_their_mean_size": 1.7}, "RPBE against r²SCAN+rVV10": {"on_each_member's_sign": {"agree": 2, "disagree": 0}, "on_each_pair's_order": {"agree": 1, "disagree": 0}, "mean_difference": -0.015, "mean_absolute_difference_as_percent_of_the_mean_size": 3.5, "mean_absolute_difference_in_changes_between_members_as_percent_of_their_mean_size": 9.6}}}, {"quantity": "the segregation energy from a deep layer to the lowest site in the second outermost layer of the atoms that it replaces, with any cover left in place, in eV", "methods_and_checks": ["Plane-wave PAW DFT on slabs in the DFT code, with no zero-point terms. The structures were relaxed with r²SCAN+rVV10, and any other method is a single point on those. This sort of step missed our check against measurements. Against 6 measured segregation enthalpies on Si(001) and Ge(001), r²SCAN+rVV10 was off by 0.29 eV on average (53% of their mean size), and too low in 4. On the same structures the error was 0.30 eV (53%) in HSE06-D3(BJ), 0.26 eV (47%) in rev-vdW-DF2, 0.28 eV (51%) in RPBE. Of 9 differences over 0.3 eV between those cases, r²SCAN+rVV10 had the right sign in 8, and was off by 0.39 eV (72%) on average. The references are all one laboratory's, from growth that may not have reached equilibrium, and no compound was checked. RPBE has no dispersion term, so can put a state that dispersion binds, as it does a large adsorbed molecule, far too high. The methods' agreement is therefore also counted without it. "], "members": [{"member": "(0001)-2×2 with metal adatoms", "note": "The program warned of one of its states in RPBE.", "r²SCAN+rVV10": -0.26, "HSE06-D3(BJ)": -0.23, "rev-vdW-DF2": -0.3, "RPBE": -0.31}, {"member": "(10-10)", "r²SCAN+rVV10": -0.52, "HSE06-D3(BJ)": -0.4, "rev-vdW-DF2": -0.5, "RPBE": -0.5}], "agreement": {"margin": 0.03, "all methods but RPBE": {"on_each_member's_sign": {"agree": 2, "disagree": 0}, "on_each_pair's_order": {"agree": 1, "disagree": 0}}, "all methods": {"on_each_member's_sign": {"agree": 2, "disagree": 0}, "on_each_pair's_order": {"agree": 1, "disagree": 0}}, "HSE06-D3(BJ) against r²SCAN+rVV10": {"on_each_member's_sign": {"agree": 2, "disagree": 0}, "on_each_pair's_order": {"agree": 1, "disagree": 0}, "mean_difference": 0.075, "mean_absolute_difference_as_percent_of_the_mean_size": 19.2, "mean_absolute_difference_in_changes_between_members_as_percent_of_their_mean_size": 34.6}, "rev-vdW-DF2 against r²SCAN+rVV10": {"on_each_member's_sign": {"agree": 2, "disagree": 0}, "on_each_pair's_order": {"agree": 1, "disagree": 0}, "mean_difference": -0.01, "mean_absolute_difference_as_percent_of_the_mean_size": 7.7, "mean_absolute_difference_in_changes_between_members_as_percent_of_their_mean_size": 23.1}, "RPBE against r²SCAN+rVV10": {"on_each_member's_sign": {"agree": 2, "disagree": 0}, "on_each_pair's_order": {"agree": 1, "disagree": 0}, "mean_difference": -0.015, "mean_absolute_difference_as_percent_of_the_mean_size": 9.0, "mean_absolute_difference_in_changes_between_members_as_percent_of_their_mean_size": 26.9}}}]}